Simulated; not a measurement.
{"formula": "VFeSi", "space_group": "Pnma", "property": "altermagnetism and spin splitting", "method": {"name": "r²SCAN", "program": "dft", "known_error": "Its classing of a given order agreed with a second analysis for all 137 antiferromagnets in our tests, so it is as sure as the calculated order and structure."}, "notes": ["The remaining notes are on the crystal's structure and ground state.", "r²SCAN puts the magnetic metals Cr, Fe and Co too low in energy beside many of their compounds, so one that has been made can seem unstable, most of all where that element is among its competing phases.", "r²SCAN can give a metal moments that are too large, or that the real one lacks, and can choose the wrong order."], "caution": "The crystal's structure or ground state is in some doubt; see the notes after the results.", "structure": {"cell": {"a": 6.211, "b": 3.251, "c": 7.362}, "sites": [["V", "4c", 0.039, 0.25, 0.1576], ["Fe", "4c", 0.1359, 0.25, 0.5639], ["Si", "4c", 0.2617, 0.25, 0.8612]], "relaxed_in": "r²SCAN", "starting_structure": "a calculated one from the Open Quantum Materials Database"}, "values": {"is_altermagnet": false, "largest_spin_moment_within_a_sphere_μB": 2.28, "best_other_order_less_best_altermagnet_meV_per_magnetic_atom": -3.5}, "ground_state": {"method": "r²SCAN", "program": "dft", "energy_above_hull_meV_per_atom": 18, "magnetic_order": "antiferromagnetic"}, "notes_on_the_results": {"notes": ["In the calculated order, spins are parallel out to 2.53 Å, and opposed in half of the Fe–V pairs at 2.68 Å and in none at 2.83 Å. The real crystal's pattern can be another.", "It isn't an altermagnet, since a translation takes one spin's atoms to the other's, which makes the two spins' bands the same at every k-point. Of the orders that were searched, the best altermagnet lies within 4 meV per V or Fe atom of it, which is too close to rank. That compares the best order of each sort on the structure and k-points of the search's rougher runs, and so leaves out what each gains by relaxing.", "The remaining notes are on the crystal's structure and ground state.", "The crystal's relaxation moved far from the starting structure.", "In its magnetic order, a distortion strains the crystal by up to 0.3% and shifts atoms by up to 0.02 Å, which is averaged out in the structure that is given."]}}